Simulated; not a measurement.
{"formula": "MnCr2S4", "space_group": "Fd-3m", "property": "relaxed structure and ground state", "method": {"name": "BLYP", "program": "dft", "in_general": "The crystal is relaxed with density functional theory in a plane-wave PAW code, using BLYP, a GGA functional, with spin. DFT starts from a learned potential's guess (PET-MAD or PET-OMat) where that lies near the starting structure, and from the starting structure too where the guess goes far. A few collinear magnetic orders are tried wherever a moment survives, and the relaxation keeps the starting symmetry unless such an order lowers it. All this is at 0 K, for perfectly ordered crystals, without zero-point energy, spin–orbit coupling, a Hubbard U or long-range dispersion forces."}, "caution": "Some of these results are doubtful; see the notes after them.", "values": {"volume_Å3_per_atom": 19.15, "density_g_per_cm3": 3.56, "formation_energy_eV_per_atom": -0.784, "band_gap_eV": 0.54, "least_direct_gap_eV": 0.54, "magnetic_order": "ferrimagnetic", "net_spin_moment_μB_per_formula_unit": 1.0, "largest_atomic_spin_moment_μB": 3.94}, "structure": {"origin_choice": 2, "cell": {"a": 10.236}, "sites": [["Mn", "8a", 0.125, 0.125, 0.125], ["Cr", "16d", 0.5, 0.5, 0.5], ["S", "32e", 0.2612, 0.2612, 0.2612]], "relaxed_in": "BLYP", "starting_structure": "a measured one from the Crystallography Open Database", "before_relaxation": {"space_group": "Fd-3m", "origin_choice": 2, "cell": {"a": 10.11}, "sites": [["Mn", "8a", 0.125, 0.125, 0.125], ["Cr", "16d", 0.5, 0.5, 0.5], ["S", "32e", 0.2613, 0.2613, 0.2613]]}}, "measured": ["Measured at an unlisted temperature: a = 10.110 Å (Raccah et al., Journal of Applied Physics, 1966; COD 9012044). The relaxed volume is 3.8% larger. In the measured cell, the relaxed fractional coordinates put every atom within 0.01 Å of its measured place."], "notes_on_the_results": {"notes": ["Relaxed MnCr₂S₄: space group Fd-3m, 14 atoms in the primitive cell, 19.15 Å³ per atom, 3.56 g/cm³", "Neighbours: Mn has 4 S at 2.42 Å [MnS₄ tetrahedron]. Cr has 6 S at 2.45 Å [CrS₆ octahedron, angles 85 to 95°]. S has 1 Mn at 2.42 Å and 3 Cr at 2.45 Å. The shortest Cr–Cr distance is 3.62 Å.", "Formation energy: −0.784 eV per atom, from α-Mn (space group I-43m, taken as ferrimagnetic, unlike the real metal), antiferromagnetic bcc Cr (space group Im-3m) and orthorhombic S₈ (space group Fddd).", "Magnetism: ferrimagnetic, with a net moment of 1.00 μB per formula unit (μ₀M = 0.087 T). Spins are parallel out to 3.62 Å, and opposed in all of the Cr–Mn pairs at 4.24 Å and in none of the Mn–Mn pairs at 4.43 Å. The moments within atomic spheres, whose radii are about 0.4 of each atom's shortest bond and so grow with it, are Mn −3.94, Cr 2.60, S −0.08 μB.", "This is the lowest state found from eight collinear starts. On the structure relaxed from parallel spins, rougher runs with fewer k-points give the states these energies in meV per Mn or Cr atom, by the share of pairs that are opposed: this order (none of Cr–Cr at 3.64 Å and all of Cr–Mn at 4.27 Å), −28; none of Cr–Cr at 3.64 Å and half of Cr–Mn at 4.27 Å, −25; half of Cr–Cr at 3.64 Å and half of Cr–Mn at 4.27 Å, −16.5; parallel, 0. With each relaxed and with the full k-points, this state lies 33 meV per Mn or Cr atom below parallel spins. The list leaves out further states, from −13.4 up.", "By our own fit to the orders' energies, the couplings compete. So a non-collinear order, which this search leaves out, is likely to be lower.", "Band gap (BLYP): 0.54 eV, direct, at Γ. Both edges belong to the minority spin."]}, "run_times": {"this_calculation": ["BLYP single point, 12 runs (14 atoms, spin-polarised): from 5 s to 11 s (both of those: 4×4×4 k-mesh, light settings) on 4 vCPUs (AMD EPYC), summing to 93 s.", "BLYP relaxation, 2 runs (14 atoms, 4×4×4 k-mesh, spin-polarised, 5 steps): 10 to 11 s each on 4 vCPUs (AMD EPYC).", "BLYP single point with band energies, 2 runs (14 atoms, 5×5×5 k-mesh, spin-polarised): 8 s (bands at 2 k-points) and 12 s (bands at 34 k-points) on 4 vCPUs (AMD EPYC).", "Together these used 8.9 vCPU-minutes."]}}